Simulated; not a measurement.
{"material": "Nb₃Pb on diamond(111)", "family": "contacts to diamond", "design": {"semiconductor": "diamond", "face": "(111)", "contact": "Nb3Pb", "termination": null}, "name": "Nb₃Pb on diamond(111)", "semiconductor": "diamond", "semiconductor_face": "(111)", "contact": "Nb3Pb", "contact_structure": "relaxed from COD 1523834", "contact_space_group": "Pm-3n", "spin": "none, so any magnetic order is left out", "terminating_element": null, "segregated_element": null, "method": "Periodic cells of alternating semiconductor and contact, each with two interfaces and its own orientation of the contact, which takes the strain. The learned potential PET-MAD chose each cell's endings and arrangement. Our DFT code then relaxed all but the semiconductor's middle in r²SCAN (PAW, 480 eV). A barrier joins r²SCAN's Fermi level to the bulk's HSE06 band edges through the electrostatic potential in that middle, with spin–orbit coupling in the valence edge. It and the interface energy are means of the cell's two interfaces. The interface energy is against the bulk semiconductor and the strained contact, whose strain energy is the learned potential's, at the chemical potentials given, which are in the middle of any range that is left free, and against the pure element for any added atoms. That with no reservoir has each cell at the potentials that favour it least, of those that the two crystals allow. A relaxation has settled once its forces are under 0.12 eV/Å and the next step promises under 0.03 eV, or once they are under 0.35 eV/Å and two steps have gained under 0.03 eV.", "check_against_measurements": {"summary": "This method failed its comparison with measurements on such contacts. Against published hole barriers of 38 contacts on bare or terminated diamond, it was 0.62 eV off (root mean square), and 0.31 eV too high on average. The difference between two contacts or terminations was 0.66 eV off, which ties with the 0.67 eV of predicting none. Compounds and interface energies are unchecked. That comparison came before terminated faces were made to keep their order, and a rerun of most of those cases was no better. The calculated gap is 5.30 eV, against a measured 5.47 (as quoted by Baumann and Nemanich, Journal of Applied Physics 83, 2072, 1998). So these values are this method's, and aren't known to be a real contact's.", "properties": {}}, "notes": ["every interface is clean and at 0 K; the search lets the outer 3 to 4 Å of each crystal mix, which for a reactive metal can take up most or all of the contact, as that may be only 11 Å thick", "the search is short and can miss the lowest arrangement, and the barriers have no image lowering or band bending", "the k-mesh is shifted to leave out the zone's centre, so states at a band's very edge aren't sampled; a negative barrier means that the Fermi level lies in the band, and its size is rough", "VASP supplied the band edges' small steps from the k-mesh to the true extrema, and the spin–orbit shift"], "electron_barrier_eV": 3.96, "hole_barrier_eV": 1.34, "hse06_band_gap_eV": 5.3, "interface_energy_J_per_m2": 3.25, "interface_energy_with_no_reservoir_J_per_m2": 3.25, "values_are": "means over the cells", "cells_without_a_result": 0, "barrier_standard_error_eV": 0.1, "barrier_standard_error_is": "from the 0.14 eV by which such a contact's cells usually scatter", "chemical_potentials_against_the_elements_eV": {"C": 0.0, "Nb": 0.03, "Pb": 0.03}, "cells": [{"contact_face": "(111)", "contact_strains_percent": [-0.2, -0.2], "area_angstrom2": 49.4, "formula": "C166Nb27Pb8", "electron_barrier_eV": 3.94, "hole_barrier_eV": 1.36, "interface_energy_J_per_m2": 3.09, "k_mesh": [4, 4, 1], "largest_force_eV_per_angstrom": 0.237, "relaxation_settled": true, "thickest_mixed_layer_angstrom": 0.0, "contact_atoms": 35, "contact_atoms_over_3.6_angstrom_from_the_semiconductors": 21, "structure_from_the_learned_potential": {"lattice_angstrom": [[7.553, 0.0, 0.0], [-3.777, 6.541, 0.0], [-0.317, 2.702, 32.955]], "species": ["Nb", "Nb", "Nb", "Pb", "Nb", "Nb", "Pb", "Nb", "Nb", "Nb", "Nb", "C", "C", "C", "C", "C", "C", "C", "C", "C", "C", "C", "C", "C", "C", "C", "C", "C", "C", "C", "C", "C", "C", "C", "C", "C", "C", "C", "C", "C", "C", "C", "C", "C", "C", "C", "C", "C", "C", "C", "C", "C", "C", "C", "C", "C", "C", "C", "C", "C", "C", "C", "C", "C", "C", "C", "C", "C", "C", "C", "C", "C", "C", "C", "C", "C", "C", "C", "C", "C", "C", "C", "C", "C", "C", "C", "C", "C", "C", "C", "C", "C", "C", "C", "C", "C", "C", "C", "C", "C", "C", "C", "C", "C", "C", "C", "C", "C", "C", "C", "C", "C", "C", "C", "C", "C", "C", "C", "C", "C", "C", "C", "C", "C", "C", "C", "C", "C", "C", "C", "C", "C", "C", "C", "C", "C", "C", "C", "C", "C", "C", "C", "C", "C", "C", "C", "C", "C", "C", "C", "C", "C", "C", "C", "C", "C", "C", "C", "C", "C", "C", "C", "C", "C", "C", "C", "C", "C", "C", "C", "C", "C", "C", "C", "C", "C", "C", "Nb", "Nb", "Nb", "Nb", "Pb", "Nb", "Nb", "Pb", "Nb", "Nb", "Nb", "Pb", "Nb", "Nb", "Nb", "Pb", "Nb", "Nb", "Nb", "Pb", "Nb", "Nb", "Nb", "Pb"], "cartesian_positions_angstrom": [[4.79, 2.165, -13.458], [1.995, 3.864, -13.432], [-2.737, 5.479, -13.375], [0.085, 1.714, -12.672], [1.917, 6.113, -11.776], [2.896, 1.094, -11.753], [3.903, 3.777, -11.204], [-0.944, 4.979, -10.976], [1.209, 3.176, -10.347], [5.983, 2.008, -10.245], [-3.238, 6.447, -10.232], [4.077, 0.215, -10.074], [0.985, 5.428, -9.961], [3.821, 0.666, -8.516], [-1.27, 5.098, -8.519], [2.501, 2.912, -8.496], [1.233, 5.121, -8.487], [3.774, 5.118, -8.469], [5.029, 2.903, -8.463], [-0.032, 2.889, -8.458], [6.341, 0.738, -8.426], [1.268, 0.766, -8.414], [3.768, 3.643, -8.062], [2.541, 1.46, -8.039], [1.25, 3.634, -8.0], [-1.279, 3.645, -7.997], [5.051, 1.451, -7.984], [-2.516, 5.823, -7.984], [2.522, 5.824, -7.987], [-0.022, 5.802, -7.928], [0.016, 1.465, -7.914], [3.775, 3.636, -6.441], [1.246, 3.646, -6.425], [2.531, 1.451, -6.439], [-1.27, 3.639, -6.426], [5.035, 1.453, -6.412], [-0.008, 5.816, -6.403], [2.511, 5.815, -6.416], [-2.52, 5.829, -6.406], [0.005, 1.462, -6.387], [2.518, 4.36, -5.921], [3.772, 2.183, -5.921], [7.547, 0.004, -5.899], [1.268, 2.19, -5.915], [5.029, 4.369, -5.922], [5.035, 0.002, -5.901], [-0.014, 4.361, -5.906], [-1.261, 2.187, -5.9], [-1.258, 6.548, -5.902], [3.769, 6.543, -4.357], [2.511, 4.358, -4.367], [3.776, 2.185, -4.367], [1.258, 6.547, -4.361], [1.262, 2.187, -4.369], [-0.004, 4.363, -4.363], [5.032, 4.363, -4.369], [6.292, 2.186, -4.36], [2.515, 0.004, -4.36], [5.033, 2.91, -3.851], [3.771, 5.086, -3.854], [6.289, 0.734, -3.845], [0.001, 2.912, -3.851], [-1.262, 5.09, -3.85], [1.257, 0.732, -3.853], [2.516, 2.908, -3.851], [1.255, 5.092, -3.852], [3.775, 0.73, -3.852], [5.036, 2.907, -2.313], [3.777, 5.088, -2.313], [6.294, 0.727, -2.313], [0.0, 2.907, -2.313], [-1.259, 5.088, -2.313], [1.259, 0.727, -2.313], [2.518, 2.907, -2.313], [1.259, 5.088, -2.313], [3.777, 0.727, -2.313], [-1.259, 3.634, -1.799], [-2.518, 5.814, -1.799], [0.0, 1.454, -1.799], [1.259, 3.634, -1.799], [0.0, 5.814, -1.799], [2.518, 1.454, -1.799], [3.777, 3.634, -1.799], [2.518, 5.814, -1.799], [5.036, 1.454, -1.799], [-1.259, 3.634, -0.257], [-2.518, 5.814, -0.257], [0.0, 1.454, -0.257], [1.259, 3.634, -0.257], [0.0, 5.814, -0.257], [2.518, 1.454, -0.257], [3.777, 3.634, -0.257], [2.518, 5.814, -0.257], [5.036, 1.454, -0.257], [0.0, 4.361, 0.257], [-1.259, 6.541, 0.257], [1.259, 2.18, 0.257], [2.518, 4.361, 0.257], [1.259, 6.541, 0.257], [3.777, 2.18, 0.257], [5.036, 4.361, 0.257], [0.0, 0.0, 0.257], [-1.259, 2.18, 0.257], [0.0, 4.361, 1.799], [-1.259, 6.541, 1.799], [1.259, 2.18, 1.799], [2.518, 4.361, 1.799], [1.259, 6.541, 1.799], [3.777, 2.18, 1.799], [5.036, 4.361, 1.799], [0.0, 0.0, 1.799], [-1.259, 2.18, 1.799], [1.259, 5.088, 2.313], [3.777, 0.727, 2.313], [2.518, 2.907, 2.313], [3.777, 5.088, 2.313], [6.294, 0.727, 2.313], [5.036, 2.907, 2.313], [-1.259, 5.088, 2.313], [1.259, 0.727, 2.313], [0.0, 2.907, 2.313], [1.258, 5.09, 3.85], [3.781, 0.726, 3.852], [2.517, 2.911, 3.854], [3.775, 5.089, 3.85], [6.293, 0.728, 3.849], [5.038, 2.909, 3.852], [-1.255, 5.091, 3.851], [1.256, 0.73, 3.844], [0.001, 2.911, 3.853], [-0.001, 1.457, 4.362], [2.516, 1.45, 4.359], [-2.514, 5.818, 4.358], [1.256, 3.638, 4.37], [3.779, 3.639, 4.364], [5.04, 1.454, 4.356], [2.512, 5.812, 4.361], [-1.258, 3.64, 4.363], [0.002, 5.814, 4.369], [2.521, 1.453, 5.902], [-0.005, 1.46, 5.901], [-2.516, 5.819, 5.9], [3.778, 3.635, 5.906], [5.045, 1.462, 5.899], [2.512, 5.807, 5.907], [1.255, 3.633, 5.924], [-1.259, 3.641, 5.915], [0.001, 5.815, 5.921], [7.546, 0.001, 6.385], [3.784, 2.185, 6.403], [5.033, 4.368, 6.404], [2.523, 0.006, 6.42], [1.263, 2.176, 6.415], [-1.258, 2.192, 6.421], [5.037, 0.009, 6.418], [2.513, 4.342, 6.435], [-0.002, 4.365, 6.442], [3.762, 6.536, 7.911], [3.803, 2.194, 7.928], [-1.267, 6.538, 7.988], [-2.517, 4.37, 7.982], [1.266, 2.167, 7.986], [-1.251, 2.204, 7.992], [5.044, 0.005, 7.999], [2.51, 4.344, 8.035], [0.0, 4.368, 8.058], [3.744, 5.1, 8.405], [1.229, 0.693, 8.426], [6.326, 0.746, 8.455], [0.018, 2.901, 8.456], [-1.273, 5.102, 8.474], [3.767, 0.766, 8.484], [1.268, 5.099, 8.486], [5.039, 2.922, 8.512], [2.557, 2.843, 8.514], [3.622, 1.127, 9.962], [2.817, 2.382, 10.07], [-2.704, 5.292, 10.231], [0.313, 1.636, 10.252], [1.69, 6.349, 10.344], [4.979, 2.581, 10.961], [-0.182, 4.322, 11.199], [2.643, 3.843, 11.755], [2.568, 0.658, 11.776], [7.294, 0.042, 12.671], [-2.108, 4.369, 13.378], [0.697, 6.005, 13.438], [0.773, 2.74, 13.453], [3.62, 2.199, 14.08], [6.395, 1.646, 14.982], [1.705, -0.007, 14.904], [2.606, 4.873, 14.915], [-0.219, 4.346, 15.729], [4.502, 0.553, 16.476], [1.701, 2.172, 16.468], [4.496, 3.784, 16.493], [7.349, -0.006, 17.227], [-1.172, 5.999, 17.972], [1.708, 4.349, 18.044], [-1.172, 2.69, 18.052], [3.514, 2.131, 18.874]]}, "structure_relaxed_in_r2scan": {"lattice_angstrom": [[7.553, 0.0, 0.0], [-3.777, 6.541, 0.0], [-0.292, 2.71, 32.905]], "species": ["Nb", "Nb", "Nb", "Pb", "Nb", "Nb", "Pb", "Nb", "Nb", "Nb", "Nb", "C", "C", "C", "C", "C", "C", "C", "C", "C", "C", "C", "C", "C", "C", "C", "C", "C", "C", "C", "C", "C", "C", "C", "C", "C", "C", "C", "C", "C", "C", "C", "C", "C", "C", "C", "C", "C", "C", "C", "C", "C", "C", "C", "C", "C", "C", "C", "C", "C", "C", "C", "C", "C", "C", "C", "C", "C", "C", "C", "C", "C", "C", "C", "C", "C", "C", "C", "C", "C", "C", "C", "C", "C", "C", "C", "C", "C", "C", "C", "C", "C", "C", "C", "C", "C", "C", "C", "C", "C", "C", "C", "C", "C", "C", "C", "C", "C", "C", "C", "C", "C", "C", "C", "C", "C", "C", "C", "C", "C", "C", "C", "C", "C", "C", "C", "C", "C", "C", "C", "C", "C", "C", "C", "C", "C", "C", "C", "C", "C", "C", "C", "C", "C", "C", "C", "C", "C", "C", "C", "C", "C", "C", "C", "C", "C", "C", "C", "C", "C", "C", "C", "C", "C", "C", "C", "C", "C", "C", "C", "C", "C", "C", "C", "C", "C", "C", "Nb", "Nb", "Nb", "Nb", "Pb", "Nb", "Nb", "Pb", "Nb", "Nb", "Nb", "Pb", "Nb", "Nb", "Nb", "Pb", "Nb", "Nb", "Nb", "Pb", "Nb", "Nb", "Nb", "Pb"], "cartesian_positions_angstrom": [[4.768, 2.195, -13.447], [1.957, 3.89, -13.363], [-2.769, 5.492, -13.397], [0.081, 1.696, -12.656], [1.925, 6.139, -11.791], [2.868, 1.095, -11.684], [3.928, 3.794, -11.208], [-0.917, 4.924, -10.996], [1.183, 3.2, -10.43], [6.006, 1.942, -10.256], [-3.216, 6.442, -10.259], [4.07, 0.181, -10.072], [0.992, 5.41, -9.955], [3.807, 0.664, -8.521], [-1.265, 5.084, -8.508], [2.5, 2.91, -8.509], [1.23, 5.126, -8.478], [3.772, 5.1, -8.471], [5.025, 2.897, -8.462], [-0.029, 2.883, -8.474], [6.346, 0.728, -8.437], [1.274, 0.763, -8.423], [3.764, 3.638, -8.079], [2.54, 1.455, -8.046], [1.248, 3.633, -7.998], [-1.279, 3.637, -8.002], [5.041, 1.441, -7.997], [-2.513, 5.812, -8.001], [2.528, 5.818, -7.987], [-0.026, 5.8, -7.928], [0.017, 1.459, -7.923], [3.768, 3.638, -6.442], [1.255, 3.636, -6.427], [2.539, 1.453, -6.439], [-1.265, 3.639, -6.423], [5.039, 1.449, -6.419], [-0.015, 5.811, -6.407], [2.516, 5.819, -6.419], [-2.525, 5.82, -6.414], [0.009, 1.461, -6.39], [2.512, 4.365, -5.925], [3.783, 2.185, -5.93], [7.552, 0.005, -5.9], [1.27, 2.182, -5.916], [5.027, 4.362, -5.926], [5.03, -0.0, -5.908], [-0.003, 4.356, -5.911], [-1.259, 2.185, -5.906], [-1.265, 6.546, -5.911], [3.775, 6.539, -4.359], [2.518, 4.358, -4.369], [3.78, 2.182, -4.371], [1.261, 6.541, -4.363], [1.266, 2.182, -4.368], [-0.0, 4.357, -4.37], [5.033, 4.358, -4.368], [6.295, 2.18, -4.362], [2.515, -0.001, -4.365], [5.037, 2.906, -3.857], [3.776, 5.086, -3.856], [6.294, 0.726, -3.852], [0.002, 2.909, -3.855], [-1.258, 5.084, -3.857], [1.26, 0.726, -3.855], [2.521, 2.906, -3.856], [1.256, 5.087, -3.857], [3.776, 0.726, -3.859], [5.036, 2.907, -2.313], [3.777, 5.088, -2.313], [6.294, 0.727, -2.313], [0.0, 2.907, -2.313], [-1.259, 5.088, -2.313], [1.259, 0.727, -2.313], [2.518, 2.907, -2.313], [1.259, 5.088, -2.313], [3.777, 0.727, -2.313], [-1.259, 3.634, -1.799], [-2.518, 5.814, -1.799], [0.0, 1.454, -1.799], [1.259, 3.634, -1.799], [0.0, 5.814, -1.799], [2.518, 1.454, -1.799], [3.777, 3.634, -1.799], [2.518, 5.814, -1.799], [5.036, 1.454, -1.799], [-1.259, 3.634, -0.257], [-2.518, 5.814, -0.257], [0.0, 1.454, -0.257], [1.259, 3.634, -0.257], [0.0, 5.814, -0.257], [2.518, 1.454, -0.257], [3.777, 3.634, -0.257], [2.518, 5.814, -0.257], [5.036, 1.454, -0.257], [0.0, 4.361, 0.257], [-1.259, 6.541, 0.257], [1.259, 2.18, 0.257], [2.518, 4.361, 0.257], [1.259, 6.541, 0.257], [3.777, 2.18, 0.257], [5.036, 4.361, 0.257], [0.0, 0.0, 0.257], [-1.259, 2.18, 0.257], [0.0, 4.361, 1.799], [-1.259, 6.541, 1.799], [1.259, 2.18, 1.799], [2.518, 4.361, 1.799], [1.259, 6.541, 1.799], [3.777, 2.18, 1.799], [5.036, 4.361, 1.799], [0.0, 0.0, 1.799], [-1.259, 2.18, 1.799], [1.259, 5.088, 2.313], [3.777, 0.727, 2.313], [2.518, 2.907, 2.313], [3.777, 5.088, 2.313], [6.294, 0.727, 2.313], [5.036, 2.907, 2.313], [-1.259, 5.088, 2.313], [1.259, 0.727, 2.313], [0.0, 2.907, 2.313], [1.258, 5.084, 3.858], [3.775, 0.727, 3.856], [2.517, 2.905, 3.859], [3.777, 5.088, 3.857], [6.293, 0.725, 3.854], [5.035, 2.908, 3.854], [-1.262, 5.089, 3.855], [1.26, 0.724, 3.854], [-0.001, 2.907, 3.856], [-0.0, 1.455, 4.361], [2.517, 1.453, 4.362], [-2.516, 5.814, 4.363], [1.255, 3.632, 4.371], [3.775, 3.636, 4.366], [5.037, 1.453, 4.365], [2.511, 5.809, 4.371], [-1.259, 3.637, 4.368], [-0.0, 5.812, 4.369], [2.523, 1.455, 5.905], [0.0, 1.455, 5.906], [-2.519, 5.816, 5.902], [3.775, 3.638, 5.913], [5.042, 1.457, 5.906], [2.509, 5.806, 5.918], [1.257, 3.629, 5.929], [-1.257, 3.638, 5.926], [0.002, 5.815, 5.926], [7.545, -0.004, 6.389], [3.789, 2.188, 6.409], [5.033, 4.368, 6.414], [2.518, 0.004, 6.422], [1.266, 2.172, 6.419], [-1.261, 2.185, 6.425], [5.035, 0.01, 6.422], [2.511, 4.342, 6.438], [-0.001, 4.362, 6.444], [3.76, 6.529, 7.919], [3.806, 2.192, 7.934], [-1.265, 6.532, 7.992], [-2.516, 4.357, 8.002], [1.269, 2.16, 7.994], [-1.247, 2.196, 8.005], [5.046, 0.004, 7.99], [2.509, 4.336, 8.042], [0.004, 4.364, 8.075], [3.733, 5.096, 8.42], [1.229, 0.678, 8.441], [6.331, 0.74, 8.466], [0.018, 2.902, 8.467], [-1.264, 5.098, 8.471], [3.766, 0.764, 8.477], [1.266, 5.097, 8.502], [5.047, 2.916, 8.503], [2.557, 2.84, 8.529], [3.656, 1.116, 9.954], [2.849, 2.366, 10.083], [-2.715, 5.263, 10.24], [0.354, 1.614, 10.273], [1.702, 6.344, 10.378], [4.998, 2.5, 11.056], [-0.21, 4.319, 11.22], [2.653, 3.847, 11.715], [2.544, 0.658, 11.774], [7.27, 0.064, 12.65], [-2.134, 4.408, 13.374], [0.686, 6.014, 13.442], [0.741, 2.739, 13.43], [3.598, 2.217, 14.079], [6.384, 1.69, 14.992], [1.694, 0.015, 14.887], [2.602, 4.877, 14.879], [-0.227, 4.373, 15.725], [4.46, 0.578, 16.427], [1.681, 2.17, 16.484], [4.48, 3.809, 16.453], [7.319, 0.0, 17.201], [-1.193, 6.039, 17.999], [1.728, 4.352, 18.019], [-1.189, 2.696, 18.001], [3.519, 2.16, 18.834]]}}, {"contact_face": "(111)", "contact_strains_percent": [-0.2, -0.2], "area_angstrom2": 49.4, "formula": "C163Nb31Pb9", "electron_barrier_eV": 3.99, "hole_barrier_eV": 1.31, "interface_energy_J_per_m2": 3.4, "rough_electron_barriers_at_the_semiconductors_upper_and_lower_faces_from_the_field_in_its_middle_eV": [4.18, 3.8], "k_mesh": [4, 4, 1], "largest_force_eV_per_angstrom": 0.349, "relaxation_settled": true, "thickest_mixed_layer_angstrom": 0.0, "contact_atoms": 40, "contact_atoms_over_3.6_angstrom_from_the_semiconductors": 27, "structure_from_the_learned_potential": {"lattice_angstrom": [[7.553, 0.0, 0.0], [-3.777, 6.541, 0.0], [-3.781, 0.317, 34.797]], "species": ["Nb", "Nb", "Nb", "Pb", "Nb", "Nb", "Pb", "Nb", "Nb", "Nb", "Nb", "C", "C", "C", "C", "C", "C", "C", "C", "C", "C", "C", "C", "C", "C", "C", "C", "C", "C", "C", "C", "C", "C", "C", "C", "C", "C", "C", "C", "C", "C", "C", "C", "C", "C", "C", "C", "C", "C", "C", "C", "C", "C", "C", "C", "C", "C", "C", "C", "C", "C", "C", "C", "C", "C", "C", "C", "C", "C", "C", "C", "C", "C", "C", "C", "C", "C", "C", "C", "C", "C", "C", "C", "C", "C", "C", "C", "C", "C", "C", "C", "C", "C", "C", "C", "C", "C", "C", "C", "C", "C", "C", "C", "C", "C", "C", "C", "C", "C", "C", "C", "C", "C", "C", "C", "C", "C", "C", "C", "C", "C", "C", "C", "C", "C", "C", "C", "C", "C", "C", "C", "C", "C", "C", "C", "C", "C", "C", "C", "C", "C", "C", "C", "C", "C", "C", "C", "C", "C", "C", "C", "C", "C", "C", "C", "C", "C", "C", "C", "C", "C", "C", "C", "C", "C", "C", "C", "C", "C", "C", "C", "C", "C", "C", "Nb", "Nb", "Nb", "Nb", "Nb", "Pb", "Nb", "Nb", "Pb", "Nb", "Nb", "Nb", "Pb", "Nb", "Nb", "Nb", "Pb", "Nb", "Nb", "Nb", "Pb", "Nb", "Nb", "Nb", "Pb", "Nb", "Nb", "Nb", "Pb"], "cartesian_positions_angstrom": [[1.118, 6.222, -13.466], [3.881, 4.758, -13.34], [0.214, 1.483, -13.334], [3.401, 1.921, -12.502], [1.269, 4.052, -12.03], [-1.887, 5.894, -11.945], [6.648, 0.19, -11.001], [-1.131, 3.48, -10.371], [3.672, 3.911, -10.295], [1.444, 1.923, -10.293], [0.134, 5.953, -10.229], [5.041, 2.904, -8.509], [0.022, 2.878, -8.492], [-1.228, 5.069, -8.489], [2.524, 2.909, -8.479], [3.774, 5.082, -8.46], [1.246, 5.092, -8.441], [1.267, 0.724, -8.447], [6.298, 0.708, -8.441], [3.761, 0.716, -8.442], [-2.511, 5.808, -8.039], [5.035, 1.44, -8.038], [-1.241, 3.619, -8.003], [1.262, 3.637, -7.994], [2.516, 5.807, -7.997], [0.002, 1.432, -7.985], [3.79, 3.63, -7.98], [2.525, 1.448, -7.975], [0.007, 5.802, -7.938], [-2.509, 5.814, -6.436], [5.038, 1.456, -6.424], [3.78, 3.626, -6.419], [-1.252, 3.627, -6.422], [1.26, 3.635, -6.418], [2.516, 5.818, -6.413], [2.518, 1.459, -6.41], [-0.002, 1.447, -6.406], [-0.0, 5.812, -6.39], [-1.259, 2.176, -5.913], [-2.513, 4.361, -5.929], [2.521, 4.358, -5.916], [3.779, 2.177, -5.912], [5.035, 0.004, -5.906], [0.002, 4.355, -5.906], [-3.772, 6.535, -5.914], [1.26, 2.181, -5.911], [-1.258, 6.543, -5.911], [-1.26, 2.18, -4.366], [5.039, 4.358, -4.377], [2.521, 4.358, -4.371], [-0.002, 4.359, -4.364], [3.778, 2.18, -4.368], [1.26, 2.178, -4.366], [-3.778, 6.54, -4.369], [5.036, 0.001, -4.368], [2.519, -0.001, -4.368], [5.035, 2.906, -3.857], [3.782, 5.086, -3.86], [6.292, 0.726, -3.854], [0.001, 2.905, -3.854], [-1.262, 5.086, -3.854], [1.258, 0.722, -3.854], [2.519, 2.906, -3.854], [1.261, 5.085, -3.858], [3.779, 0.728, -3.853], [5.036, 2.907, -2.313], [3.777, 5.088, -2.313], [6.294, 0.727, -2.313], [0.0, 2.907, -2.313], [-1.259, 5.088, -2.313], [1.259, 0.727, -2.313], [2.518, 2.907, -2.313], [1.259, 5.088, -2.313], [3.777, 0.727, -2.313], [-1.259, 3.634, -1.799], [-2.518, 5.814, -1.799], [0.0, 1.454, -1.799], [1.259, 3.634, -1.799], [0.0, 5.814, -1.799], [2.518, 1.454, -1.799], [3.777, 3.634, -1.799], [2.518, 5.814, -1.799], [5.036, 1.454, -1.799], [-1.259, 3.634, -0.257], [-2.518, 5.814, -0.257], [0.0, 1.454, -0.257], [1.259, 3.634, -0.257], [0.0, 5.814, -0.257], [2.518, 1.454, -0.257], [3.777, 3.634, -0.257], [2.518, 5.814, -0.257], [5.036, 1.454, -0.257], [0.0, 4.361, 0.257], [-1.259, 6.541, 0.257], [1.259, 2.18, 0.257], [2.518, 4.361, 0.257], [1.259, 6.541, 0.257], [3.777, 2.18, 0.257], [5.036, 4.361, 0.257], [0.0, 0.0, 0.257], [-1.259, 2.18, 0.257], [0.0, 4.361, 1.799], [-1.259, 6.541, 1.799], [1.259, 2.18, 1.799], [2.518, 4.361, 1.799], [1.259, 6.541, 1.799], [3.777, 2.18, 1.799], [5.036, 4.361, 1.799], [0.0, 0.0, 1.799], [-1.259, 2.18, 1.799], [1.259, 5.088, 2.313], [3.777, 0.727, 2.313], [2.518, 2.907, 2.313], [3.777, 5.088, 2.313], [6.294, 0.727, 2.313], [5.036, 2.907, 2.313], [-1.259, 5.088, 2.313], [1.259, 0.727, 2.313], [0.0, 2.907, 2.313], [1.263, 5.082, 3.858], [3.772, 0.727, 3.85], [2.512, 2.906, 3.858], [3.78, 5.087, 3.854], [6.289, 0.725, 3.858], [5.036, 2.906, 3.854], [-1.27, 5.085, 3.849], [1.257, 0.722, 3.855], [-0.001, 2.901, 3.857], [-0.008, 5.809, 4.357], [5.028, 1.455, 4.36], [1.254, 3.629, 4.376], [0.001, 1.443, 4.376], [-2.519, 5.813, 4.362], [3.775, 3.633, 4.369], [2.514, 1.452, 4.372], [2.526, 5.81, 4.362], [-1.259, 3.635, 4.356], [5.026, 1.464, 5.894], [-0.012, 5.814, 5.898], [1.244, 3.632, 5.913], [-2.526, 5.802, 5.908], [-1.264, 3.627, 5.889], [0.009, 1.444, 5.923], [2.518, 5.816, 5.906], [2.51, 1.455, 5.918], [3.761, 3.637, 5.917], [1.254, 6.543, 6.383], [-0.01, 4.361, 6.401], [6.294, 2.172, 6.393], [2.506, -0.003, 6.404], [-2.524, 4.351, 6.412], [3.764, 2.184, 6.424], [2.498, 4.367, 6.42], [1.256, 2.187, 6.424], [-3.77, 6.528, 6.436], [5.038, 0.007, 7.915], [6.286, 2.168, 7.939], [-0.022, 4.36, 7.937], [2.506, 0.01, 7.954], [5.022, 4.351, 7.99], [2.507, 4.37, 7.999], [1.246, 2.184, 7.999], [3.767, 2.196, 8.019], [3.781, 6.521, 8.05], [3.806, 0.738, 8.411], [6.289, 0.719, 8.425], [-1.262, 5.08, 8.437], [-0.042, 2.923, 8.445], [5.044, 2.884, 8.449], [1.214, 5.101, 8.482], [1.269, 0.736, 8.502], [2.489, 2.927, 8.508], [3.773, 5.056, 8.523], [1.07, 5.192, 10.004], [-0.933, 6.502, 10.177], [1.032, 2.386, 10.338], [-1.702, 3.716, 10.372], [5.591, 0.766, 10.522], [2.95, 4.248, 10.692], [-3.152, 6.512, 11.854], [0.31, 4.889, 12.052], [3.931, 1.893, 12.128], [-0.831, 2.377, 12.946], [2.089, 3.034, 13.484], [4.774, 4.411, 13.612], [2.043, 6.086, 13.604], [2.971, 0.098, 14.386], [0.168, 3.934, 15.23], [4.85, 2.31, 15.24], [0.129, 0.66, 15.209], [2.986, 4.482, 15.988], [-1.72, 5.019, 16.736], [4.876, 0.112, 16.731], [2.045, 1.743, 16.749], [-0.805, 2.284, 17.519], [3.937, 6.111, 18.318], [1.095, 4.469, 18.286], [3.92, 2.851, 18.309], [3.026, 0.116, 19.072], [5.838, 0.704, 19.899], [1.095, 2.245, 19.768], [-1.722, 3.9, 19.878], [2.911, 4.42, 20.666]]}, "structure_relaxed_in_r2scan": {"lattice_angstrom": [[7.553, 0.0, 0.0], [-3.777, 6.541, 0.0], [-3.726, 0.169, 34.74]], "species": ["Nb", "Nb", "Nb", "Pb", "Nb", "Nb", "Pb", "Nb", "Nb", "Nb", "Nb", "C", "C", "C", "C", "C", "C", "C", "C", "C", "C", "C", "C", "C", "C", "C", "C", "C", "C", "C", "C", "C", "C", "C", "C", "C", "C", "C", "C", "C", "C", "C", "C", "C", "C", "C", "C", "C", "C", "C", "C", "C", "C", "C", "C", "C", "C", "C", "C", "C", "C", "C", "C", "C", "C", "C", "C", "C", "C", "C", "C", "C", "C", "C", "C", "C", "C", "C", "C", "C", "C", "C", "C", "C", "C", "C", "C", "C", "C", "C", "C", "C", "C", "C", "C", "C", "C", "C", "C", "C", "C", "C", "C", "C", "C", "C", "C", "C", "C", "C", "C", "C", "C", "C", "C", "C", "C", "C", "C", "C", "C", "C", "C", "C", "C", "C", "C", "C", "C", "C", "C", "C", "C", "C", "C", "C", "C", "C", "C", "C", "C", "C", "C", "C", "C", "C", "C", "C", "C", "C", "C", "C", "C", "C", "C", "C", "C", "C", "C", "C", "C", "C", "C", "C", "C", "C", "C", "C", "C", "C", "C", "C", "C", "C", "Nb", "Nb", "Nb", "Nb", "Nb", "Pb", "Nb", "Nb", "Pb", "Nb", "Nb", "Nb", "Pb", "Nb", "Nb", "Nb", "Pb", "Nb", "Nb", "Nb", "Pb", "Nb", "Nb", "Nb", "Pb", "Nb", "Nb", "Nb", "Pb"], "cartesian_positions_angstrom": [[1.139, 6.325, -13.403], [3.944, 4.904, -13.206], [0.222, 1.54, -13.312], [3.279, 2.008, -12.539], [1.319, 4.193, -11.982], [-1.856, 5.993, -11.809], [6.652, 0.267, -10.942], [-1.209, 3.52, -10.451], [3.719, 3.912, -10.293], [1.352, 2.078, -10.324], [0.182, 6.02, -10.191], [5.046, 2.914, -8.516], [0.008, 2.894, -8.501], [-1.241, 5.082, -8.503], [2.517, 2.916, -8.484], [3.774, 5.102, -8.471], [1.253, 5.096, -8.439], [1.255, 0.744, -8.473], [6.293, 0.708, -8.428], [3.762, 0.739, -8.42], [-2.511, 5.824, -8.055], [5.036, 1.458, -8.033], [-1.25, 3.635, -8.001], [1.253, 3.644, -7.996], [2.514, 5.811, -7.993], [-0.01, 1.447, -7.993], [3.786, 3.639, -7.984], [2.512, 1.458, -7.981], [-0.002, 5.814, -7.938], [-2.511, 5.825, -6.442], [5.039, 1.465, -6.428], [3.781, 3.635, -6.42], [-1.257, 3.635, -6.424], [1.257, 3.638, -6.421], [2.518, 5.817, -6.414], [2.512, 1.462, -6.41], [-0.003, 1.453, -6.417], [-0.003, 5.818, -6.392], [-1.257, 2.183, -5.917], [-2.514, 4.37, -5.928], [2.519, 4.362, -5.918], [3.776, 2.183, -5.916], [5.037, 0.01, -5.914], [-0.002, 4.361, -5.91], [-3.775, 6.542, -5.92], [1.254, 2.187, -5.91], [-1.261, 6.548, -5.911], [-1.26, 2.186, -4.368], [5.04, 4.363, -4.372], [2.52, 4.363, -4.369], [-0.003, 4.36, -4.363], [3.777, 2.182, -4.367], [1.26, 2.18, -4.365], [-3.774, 6.54, -4.37], [5.038, 0.003, -4.368], [2.515, 0.004, -4.366], [5.034, 2.909, -3.858], [3.78, 5.088, -3.857], [6.296, 0.731, -3.857], [0.002, 2.906, -3.855], [-1.259, 5.093, -3.856], [1.258, 0.727, -3.854], [2.518, 2.91, -3.856], [1.258, 5.088, -3.856], [3.777, 0.728, -3.856], [5.036, 2.907, -2.313], [3.777, 5.088, -2.313], [6.294, 0.727, -2.313], [0.0, 2.907, -2.313], [-1.259, 5.088, -2.313], [1.259, 0.727, -2.313], [2.518, 2.907, -2.313], [1.259, 5.088, -2.313], [3.777, 0.727, -2.313], [-1.259, 3.634, -1.799], [-2.518, 5.814, -1.799], [0.0, 1.454, -1.799], [1.259, 3.634, -1.799], [0.0, 5.814, -1.799], [2.518, 1.454, -1.799], [3.777, 3.634, -1.799], [2.518, 5.814, -1.799], [5.036, 1.454, -1.799], [-1.259, 3.634, -0.257], [-2.518, 5.814, -0.257], [0.0, 1.454, -0.257], [1.259, 3.634, -0.257], [0.0, 5.814, -0.257], [2.518, 1.454, -0.257], [3.777, 3.634, -0.257], [2.518, 5.814, -0.257], [5.036, 1.454, -0.257], [0.0, 4.361, 0.257], [-1.259, 6.541, 0.257], [1.259, 2.18, 0.257], [2.518, 4.361, 0.257], [1.259, 6.541, 0.257], [3.777, 2.18, 0.257], [5.036, 4.361, 0.257], [0.0, 0.0, 0.257], [-1.259, 2.18, 0.257], [0.0, 4.361, 1.799], [-1.259, 6.541, 1.799], [1.259, 2.18, 1.799], [2.518, 4.361, 1.799], [1.259, 6.541, 1.799], [3.777, 2.18, 1.799], [5.036, 4.361, 1.799], [0.0, 0.0, 1.799], [-1.259, 2.18, 1.799], [1.259, 5.088, 2.313], [3.777, 0.727, 2.313], [2.518, 2.907, 2.313], [3.777, 5.088, 2.313], [6.294, 0.727, 2.313], [5.036, 2.907, 2.313], [-1.259, 5.088, 2.313], [1.259, 0.727, 2.313], [0.0, 2.907, 2.313], [1.262, 5.084, 3.853], [3.773, 0.725, 3.856], [2.519, 2.908, 3.858], [3.778, 5.085, 3.855], [6.298, 0.727, 3.855], [5.036, 2.904, 3.857], [-1.256, 5.089, 3.854], [1.263, 0.724, 3.86], [-0.002, 2.905, 3.855], [0.004, 5.812, 4.36], [5.033, 1.45, 4.367], [1.258, 3.632, 4.366], [0.004, 1.449, 4.37], [-2.519, 5.811, 4.37], [3.778, 3.634, 4.372], [2.517, 1.457, 4.369], [2.523, 5.814, 4.365], [-1.26, 3.635, 4.368], [5.039, 1.454, 5.911], [0.014, 5.808, 5.896], [1.263, 3.637, 5.909], [-2.515, 5.813, 5.926], [-1.263, 3.623, 5.91], [0.011, 1.442, 5.923], [2.527, 5.802, 5.911], [2.52, 1.451, 5.921], [3.782, 3.631, 5.924], [1.272, 6.531, 6.398], [-0.001, 4.358, 6.405], [6.301, 2.17, 6.413], [2.532, -0.008, 6.406], [-2.514, 4.36, 6.428], [3.776, 2.183, 6.434], [2.519, 4.357, 6.43], [1.261, 2.185, 6.422], [-3.769, 6.528, 6.447], [5.06, -0.009, 7.932], [6.291, 2.159, 7.966], [-0.012, 4.356, 7.948], [2.525, 0.005, 7.96], [5.017, 4.349, 8.02], [2.511, 4.359, 7.992], [1.262, 2.184, 7.993], [3.781, 2.182, 8.033], [3.793, 6.522, 8.064], [3.834, 0.727, 8.421], [6.308, 0.718, 8.45], [-1.256, 5.079, 8.449], [-0.034, 2.914, 8.465], [5.047, 2.887, 8.476], [1.232, 5.082, 8.485], [1.283, 0.735, 8.509], [2.509, 2.918, 8.517], [3.761, 5.055, 8.53], [1.093, 5.106, 10.052], [-0.834, 6.539, 10.2], [1.037, 2.346, 10.384], [-1.471, 3.682, 10.37], [5.663, 0.642, 10.548], [2.975, 4.084, 10.675], [-3.079, 6.327, 11.83], [0.289, 4.864, 12.12], [4.022, 1.806, 12.224], [-0.708, 2.255, 12.948], [2.168, 3.028, 13.495], [4.856, 4.285, 13.681], [2.089, 5.983, 13.642], [3.012, 0.028, 14.442], [0.202, 3.834, 15.293], [4.922, 2.231, 15.274], [0.154, 0.569, 15.285], [3.044, 4.391, 16.023], [-1.671, 4.901, 16.749], [4.95, 0.018, 16.755], [2.079, 1.664, 16.757], [-0.75, 2.203, 17.574], [3.989, 6.016, 18.36], [1.155, 4.394, 18.298], [3.967, 2.765, 18.366], [3.087, 0.028, 19.074], [5.888, 0.597, 19.884], [1.194, 2.169, 19.774], [-1.669, 3.851, 19.88], [2.982, 4.351, 20.696]]}}], "run_times": ["structure search with the learned potential PET-MAD, 2 runs (201 to 203 atoms): 683 to 891 s each on 16 vCPUs (Intel Xeon).", "r²SCAN relaxation in our DFT code, 2 runs (201 to 203 atoms): 268 to 354 s each on 16 vCPUs (AMD EPYC).", "r²SCAN single point in our DFT code (201 atoms): 423 s on 16 vCPUs (AMD EPYC).", "r²SCAN single point in our DFT code (203 atoms): 175 s on 16 vCPUs (Intel Xeon)."]}